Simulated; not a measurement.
{"formula": "TaNb(PO4)3", "space_group": "R3c", "property": "refractive index and optical absorption", "method": {"name": "r²SCAN by independent particles, moved to HSE06's gap, without excitons, local fields, phonons or spin–orbit coupling", "program": "dft", "known_error": "We have no test on magnets, and in our tests on 54 other crystals with direct gaps over 1.2 eV, it missed the refractive index measured below the gap by 3% on average."}, "notes": ["Spin–orbit coupling, which is left out, may change the gap and this spectrum.", "The onsets share the error of HSE06's gap. In our one test on a magnet of a 4d or 5d metal HSE06's gap was about 2 eV wider than the measured one, and in 44 magnetic insulators of 3d metals it missed by 0.7 eV on average.", "Coordinates of k are in the reciprocal axes of the conventional cell.", "The remaining notes are on the crystal's structure and ground state.", "r²SCAN can choose the wrong magnetic order, or give one to a crystal that really has none."], "caution": "Some of these results are doubtful; see the notes after them.", "values": {"refractive_index_at_long_wavelengths": 1.81, "electronic_permittivity": 3.27, "refractive_index_at_589_nm": 1.91, "refractive_index_at_589_nm_by_polarisation": {"across c": 1.74, "along c": 2.22}, "birefringence_at_long_wavelengths": 0.071, "birefringence_at_589_nm": 0.487, "abbe_number": null, "onset_of_direct_absorption_at_1_per_μm_eV": 1.77, "onset_above_band_gap_eV": 0.19, "onset_of_direct_absorption_at_10_per_μm_eV": 2.22, "direct_absorption_at_589_nm_per_μm": 4.9, "efficiency_of_an_ideal_solar_cell_0.5_μm_thick_by_direct_absorption_percent": 20.6}, "structure": {"cell": {"a": 8.797, "c": 21.93}, "sites": [["Ta", "6a", 0, 0, -0.001], ["Nb", "6a", 0, 0, 0.2165], ["P", "18b", 0.0052, 0.287, 0.108], ["O", "18b", 0.021, 0.2028, 0.7663], ["O", "18b", 0.0328, 0.1969, 0.0521], ["O", "18b", 0.1521, 0.4666, 0.832], ["O", "18b", 0.1725, 0.4686, 0.1149]], "relaxed_in": "r²SCAN", "starting_structure": "a guess, made by putting other elements into another crystal's structure, and relaxing or resizing it with learned potentials"}, "ground_state": {"method": "r²SCAN", "program": "dft", "energy_above_hull_meV_per_atom": 0, "magnetic_order": "ferromagnetic", "kind_of_order_is_decided_in_this_method": false}, "notes_on_the_results": {"notes": ["Every transition is moved up by 1.25 eV, which makes the least direct gap 1.61 eV, as in HSE06. The band gap in HSE06 is 1.58 eV, and without phonons nothing is absorbed between the two.", "The transition across r²SCAN's least direct gap, at a point near k = (0.17, 0, 0.17), is forbidden or nearly so: its Kane energy 2|p|²/m is under 0.01 eV. No transition at that point up to 3.0 eV higher has a mean Kane energy of 1 eV.", "Up to 9 eV, the mean ε₂, smoothed by 0.1 eV, has peaks of 1.9 at 2.3 eV and 4.3 at 6.4 eV.", "Light of 589 nm lies above the direct gap, so the index there is the real part of a complex one, which we haven't tested and which can change fast with the wavelength. The mean index doesn't rise from 656 nm to 486, where it is 1.99 and 1.42, so it has no Abbe number.", "Sunlight (AM1.5G) offers 26.1 mA/cm² above the band gap of 1.58 eV, of which a film 500 nm thick on a mirror, with no reflection at its front, absorbs 17.6. With only the radiative loss of a perfect absorber with that gap, a film's efficiency would be 20.6%. That is as uncertain as the absorption near the edge.", "The shift exceeds the gap that it corrects, so the strength of the absorption near the edge is uncertain. Where that absorption is strong, the index is uncertain too, even at long wavelengths. In a magnet one shift for all transitions is crude, and those within an ion's own shell, which colour many such crystals, are missing.", "HSE06 can hold up moments and open a false gap in a compound of a 4d or 5d metal that is really a metal, as many ruthenates and molybdates are.", "The remaining notes are on the crystal's structure and ground state.", "The magnetic order is undecided, since the lowest states are too close to rank with confidence.", "The gap depends on the order: in r²SCAN and on the same k-points, another state, with opposed spins and no net moment, has a gap that is 0.10 eV wider.", "Without a U, the gap in r²SCAN of a compound with moments on an open d shell can be several times too narrow."]}, "run_times": {"this_property": ["HSE06 single point with band energies (34 atoms, 16 k-points, bands at 4 k-points, spin-polarised): 1.9 min on 16 vCPUs (AMD EPYC).", "r²SCAN single point with independent-particle optics, 2 runs (34 atoms, 128 k-points, spin-polarised): 68 s (1 k-point for the optics, 60 empty bands) and 23 min (124 empty bands, k·p interpolation between the k-points) on 16 vCPUs (AMD EPYC).", "Together these used 7.1 vCPU-hours."]}}